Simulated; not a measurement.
{"material": "amorphous SiO₂/largely crystalline HfO₂ with an oxide layer of 50% Ca and 50% Sr", "family": "dipole layers between amorphous silica and largely crystalline hafnia", "design": {"dopant": "Sr", "codopant": "Ca", "share": 50}, "added_cations_1e14_per_cm2": {"Ca": 3.63, "Sr": 3.63}, "method": "Learned potentials made this structure. NEP89 quenched the two films, and PET-MAD relaxed them, and then, with every mass set to 25 u, melted the middle of the stack at 5000 K, held it at 3200 K for 4.5 ps, cooled it to 1400 K in 9 ps and then to 100 K, and relaxed it. r²SCAN at 500 eV (PAW, Γ point, dipole correction) then relaxed it for up to 12 steps, towards 0.12 eV/Å. Atoms tagged 0 stayed where the potentials put them, and those tagged 2 moved as one body. The undoped stacks' and crystalline oxides' values were calculated beforehand in the DFT code, with the same PAW files. A threshold shift is the vacuum step of a blank, which is the same stack with a layer of HfO₂, less this stack's.", "check_against_measurements": "This method missed its check: for six elements, differences between mean shifts were 0.32 V off, where 0.25 was allowed and predicting no change gives 0.44. That supports a large change's direction, and not its size. The other quantities are unchecked. No measured shift was compared for Ca. Measured with Sr alone, in other stacks: the most negative of five caps of unknown dose (Kirsch et al., Applied Physics Letters, 2008), whose shifts were 0.25 to 0.6 V in size (Sivasubramani et al., VLSI Symposium 2007).", "limits": "There is no silicon channel, gate metal or fixed charge, and the layer was put at the interface by hand. The potentials have no explicit long-range electrostatics. PET-MAD's energies favour large dipoles more than r²SCAN's do, so it probably exaggerates differences between layers. The slab's free faces can set its gap. The melt's height is fixed by an assumed volume for each oxide, which the added thickness mostly repeats.", "note": "This is one small glass. Its step scatters from glass to glass by 0.6 to 1.2 V, depending on the layer, so only the mean of many is a prediction. A state's shares are as the DFT code divides it among the atoms, and another division would give other shares.", "zero_of_the_shifts": "The blank only adds HfO₂ to HfO₂, which should shift nothing, yet its vacuum step lies 0.26 ± 0.05 V from that of the stack with no layer, for an unknown cause. So the zero of these shifts is unsure by about that much, and those from the blank were mostly more negative than the measured ones.", "threshold_shift_of_all_cells_V": {"mean": -1.178, "standard_error": 0.075, "cells": 127, "mean_from_the_stack_with_no_layer": -0.917}, "r2SCAN": {"vacuum_step_hafnia_less_silica_eV": 0.113, "slab_gap_eV": 4.098, "highest_filled_state_shares": {"O": 0.95, "Si": 0.01, "Hf": 0.03, "Sr": 0.01, "Ca": 0.01}, "lowest_empty_state_shares": {"O": 0.7, "Si": 0.24, "Hf": 0.0, "Sr": 0.04, "Ca": 0.02}, "threshold_shift_V": -1.683, "largest_force_left_eV_per_angstrom": 0.118, "dopants": {"Ca": {"effective_coordination_number": 4.77, "oxygen_bond_angstrom": 2.361, "share_of_its_oxygens_on_Si": 0.53, "share_of_its_oxygens_on_Hf": 0.6}, "Sr": {"effective_coordination_number": 5.54, "oxygen_bond_angstrom": 2.581, "share_of_its_oxygens_on_Si": 0.57, "share_of_its_oxygens_on_Hf": 0.48}}, "Si_O_Si_bridges": 43, "oxygens_on_one_Si": 10, "O_O_bonds": 0}, "structure_from_the_learned_potentials": {"cell_angstrom": [10.5, 10.5, 29.0], "elements": "O Si Si O O Si Si O O Si O O O O O O Si Si O O O O O Si O O O O O Si O O Si Si Si O O O O O Si O Si O O Si O Si O O O O O O Si Si Si O Si O Si O O O O O Si Si Si O O O O O O O Hf O O Hf Hf O Hf O Hf O O Hf O O O Hf O O Hf O Hf O O Hf O O O O Hf O O O Hf Hf O O O Hf O Hf O Hf O O O Hf O Hf O Hf O O O Hf O O Hf O O Hf O Hf O O O Hf O O Sr O O O O Sr Sr O Ca O O Ca O Ca Sr Ca", "tags": "0111011010010010000011001111000001011000110100110100011000110100110110001221211212112121121222211112112222122112222121112112211212111221221121221111111111111111", "positions_angstrom": [[3.617, 1.126, 7.511], [0.116, 1.492, 11.813], [7.196, 2.372, 10.983], [7.979, 1.081, 10.342], [2.63, 7.328, 5.684], [7.236, 5.27, 11.527], [3.042, 1.307, 11.6], [6.095, 4.151, 5.921], [0.298, 6.55, 13.888], [1.507, 3.139, 6.307], [9.418, 0.23, 6.138], [2.264, 8.478, 10.118], [2.141, 4.634, 6.068], [0.182, 6.115, 6.13], [5.808, 2.545, 10.187], [10.441, 2.784, 5.975], [6.279, 2.517, 6.111], [1.749, 6.162, 6.46], [7.219, 9.412, 6.99], [8.988, 1.961, 8.061], [3.138, 10.22, 11.856], [8.561, 8.91, 13.619], [2.459, 2.173, 5.41], [8.832, 9.543, 7.091], [6.859, 5.048, 13.04], [4.665, 8.206, 11.276], [8.319, 8.397, 10.462], [2.3, 7.748, 12.584], [9.32, 8.074, 6.694], [2.61, 7.685, 8.78], [4.846, 8.746, 6.451], [6.202, 2.205, 7.71], [6.778, 5.261, 6.912], [9.6, 10.125, 13.8], [9.443, 6.507, 7.066], [0.029, 1.373, 10.136], [7.778, 3.858, 10.763], [1.699, 2.822, 7.902], [9.465, 6.393, 8.698], [7.808, 2.2, 5.66], [1.034, 6.659, 12.451], [6.104, 6.119, 10.655], [3.26, 8.761, 6.227], [0.249, 7.128, 11.025], [5.09, 1.649, 5.395], [9.194, 1.832, 6.436], [2.952, 1.635, 10.01], [3.071, 8.659, 11.516], [9.324, 9.931, 8.589], [8.678, 5.958, 11.236], [3.969, 6.852, 9.093], [2.619, 8.9, 7.705], [6.53, 4.688, 8.411], [10.24, 0.016, 12.332], [5.494, 1.695, 13.379], [3.077, 2.262, 8.538], [6.088, 8.315, 7.357], [6.265, 6.781, 6.867], [9.269, 7.173, 10.312], [1.654, 1.87, 12.197], [3.602, 1.123, 5.88], [4.203, 2.05, 12.429], [8.343, 5.433, 6.567], [1.749, 6.509, 8.068], [6.876, 2.078, 12.509], [8.871, 0.98, 14.33], [5.746, 3.326, 8.788], [9.229, 0.897, 9.284], [5.234, 7.312, 10.013], [5.972, 8.356, 8.99], [3.092, 10.142, 5.377], [4.138, 3.494, 8.638], [0.176, 9.883, 14.992], [0.271, 7.779, 21.599], [0.32, 9.53, 23.554], [3.981, 7.875, 17.798], [1.686, 9.528, 22.079], [4.119, 9.472, 19.782], [1.15, 0.339, 17.675], [6.935, 2.522, 22.098], [0.107, 7.726, 19.406], [5.523, 0.777, 21.609], [7.738, 2.578, 18.122], [4.146, 5.818, 19.276], [9.526, 4.273, 23.19], [1.356, 4.624, 17.814], [8.378, 9.526, 23.619], [0.245, 4.462, 19.455], [3.51, 5.191, 16.236], [8.046, 4.272, 21.811], [6.717, 2.531, 19.979], [6.935, 6.023, 22.097], [3.121, 9.527, 23.614], [8.38, 6.026, 23.619], [1.686, 2.528, 22.076], [3.929, 0.471, 17.734], [5.287, 7.732, 19.45], [6.372, 4.212, 17.828], [9.471, 6.094, 19.706], [6.938, 9.524, 22.093], [1.508, 9.494, 19.925], [6.701, 7.749, 18.034], [5.565, 2.522, 23.57], [5.519, 4.271, 21.611], [1.684, 6.029, 22.079], [2.801, 7.779, 21.795], [9.016, 4.077, 18.457], [8.049, 7.774, 21.806], [9.525, 7.775, 23.189], [5.321, 4.201, 19.561], [6.651, 5.98, 19.933], [5.52, 7.768, 21.611], [8.379, 2.522, 23.623], [9.527, 0.775, 23.188], [5.565, 6.02, 23.57], [2.763, 9.441, 18.24], [0.269, 4.277, 21.598], [5.174, 0.744, 19.399], [9.209, 7.67, 17.839], [1.439, 7.759, 17.817], [0.322, 2.528, 23.555], [9.976, 0.992, 16.192], [4.182, 2.593, 19.331], [4.268, 4.276, 23.192], [5.564, 9.524, 23.56], [2.746, 6.129, 17.838], [1.507, 6.108, 19.939], [2.803, 0.776, 21.793], [9.304, 1.283, 18.323], [4.268, 7.775, 23.192], [6.62, 9.495, 19.965], [6.636, 0.708, 17.996], [0.252, 0.642, 19.491], [2.799, 4.28, 21.795], [0.321, 6.026, 23.556], [7.952, 9.373, 18.316], [0.274, 0.782, 21.597], [4.269, 0.775, 23.19], [8.453, 9.881, 16.498], [1.084, 2.524, 19.826], [8.052, 0.774, 21.803], [7.978, 5.993, 18.145], [3.122, 2.527, 23.606], [3.122, 6.029, 23.611], [2.529, 2.461, 17.41], [8.166, 2.316, 16.24], [5.593, 2.589, 14.715], [1.566, 5.167, 12.113], [5.714, 0.122, 13.619], [0.048, 4.321, 10.453], [1.687, 4.425, 14.498], [9.472, 9.486, 19.65], [5.801, 4.832, 15.593], [9.788, 2.784, 12.208], [7.928, 5.788, 16.161], [6.759, 0.556, 15.629], [0.625, 2.503, 15.653], [7.078, 9.397, 12.055], [8.5, 3.446, 14.157], [9.37, 7.668, 15.442]]}, "structure_after_r2SCAN": {"cell_angstrom": [10.5, 10.5, 29.0], "elements": "O Si Si O O Si Si O O Si O O O O O O Si Si O O O O O Si O O O O O Si O O Si Si Si O O O O O Si O Si O O Si O Si O O O O O O Si Si Si O Si O Si O O O O O Si Si Si O O O O O O O Hf O O Hf Hf O Hf O Hf O O Hf O O O Hf O O Hf O Hf O O Hf O O O O Hf O O O Hf Hf O O O Hf O Hf O Hf O O O Hf O Hf O Hf O O O Hf O O Hf O O Hf O Hf O O O Hf O O Sr O O O O Sr Sr O Ca O O Ca O Ca Sr Ca", "tags": "0111011010010010000011001111000001011000110100110100011000110100110110001221211212112121121222211112112222122112222121112112211212111221221121221111111111111111", "positions_angstrom": [[3.617, 1.126, 7.511], [0.125, 1.416, 11.76], [7.211, 2.355, 10.978], [7.991, 1.06, 10.329], [2.63, 7.328, 5.684], [7.235, 5.228, 11.514], [3.025, 1.235, 11.57], [6.095, 4.151, 5.921], [0.367, 6.225, 13.747], [1.507, 3.139, 6.307], [9.418, 0.23, 6.138], [2.253, 8.471, 10.113], [2.141, 4.634, 6.068], [0.182, 6.115, 6.13], [5.823, 2.535, 10.178], [10.441, 2.784, 5.975], [6.279, 2.517, 6.111], [1.749, 6.162, 6.46], [7.219, 9.412, 6.99], [8.988, 1.961, 8.061], [3.085, 10.159, 11.879], [8.662, 8.572, 13.264], [2.459, 2.173, 5.41], [8.832, 9.543, 7.091], [6.827, 4.915, 12.997], [4.658, 8.188, 11.259], [8.352, 8.361, 10.328], [2.327, 7.613, 12.54], [9.32, 8.074, 6.694], [2.61, 7.685, 8.78], [4.846, 8.746, 6.451], [6.202, 2.205, 7.71], [6.778, 5.261, 6.912], [9.658, 9.805, 13.508], [9.443, 6.507, 7.066], [0.049, 1.413, 10.075], [7.809, 3.83, 10.725], [1.699, 2.822, 7.902], [9.465, 6.393, 8.698], [7.808, 2.2, 5.66], [1.111, 6.48, 12.339], [6.103, 6.096, 10.646], [3.26, 8.761, 6.227], [0.276, 7.025, 10.972], [5.09, 1.649, 5.395], [9.194, 1.832, 6.436], [2.953, 1.573, 9.983], [3.062, 8.601, 11.516], [9.324, 9.931, 8.589], [8.658, 5.945, 11.241], [3.969, 6.852, 9.093], [2.619, 8.9, 7.705], [6.53, 4.688, 8.411], [10.32, -0.129, 12.096], [5.485, 1.552, 13.286], [3.077, 2.262, 8.538], [6.088, 8.315, 7.357], [6.265, 6.781, 6.867], [9.288, 7.125, 10.298], [1.651, 1.822, 12.182], [3.602, 1.123, 5.88], [4.2, 1.986, 12.363], [8.343, 5.433, 6.567], [1.749, 6.509, 8.068], [6.869, 2.053, 12.492], [8.85, 0.604, 14.048], [5.746, 3.326, 8.788], [9.239, 0.894, 9.272], [5.235, 7.294, 10.01], [5.972, 8.356, 8.99], [3.092, 10.142, 5.377], [4.138, 3.494, 8.638], [0.231, 9.538, 14.688], [0.275, 7.288, 21.282], [0.324, 9.039, 23.236], [4.0, 7.401, 17.488], [1.69, 9.038, 21.762], [4.13, 9.0, 19.46], [1.165, -0.104, 17.352], [6.938, 2.031, 21.78], [0.123, 7.26, 19.099], [5.527, 0.286, 21.292], [7.745, 2.117, 17.86], [4.166, 5.344, 18.961], [9.53, 3.782, 22.872], [1.383, 4.139, 17.497], [8.382, 9.035, 23.302], [0.286, 3.966, 19.14], [3.493, 4.787, 15.922], [8.05, 3.781, 21.493], [6.705, 2.047, 19.672], [6.938, 5.532, 21.78], [3.125, 9.036, 23.296], [8.384, 5.535, 23.302], [1.689, 2.037, 21.759], [3.959, -0.012, 17.4], [5.311, 7.253, 19.13], [6.419, 3.778, 17.538], [9.506, 5.609, 19.382], [6.942, 9.033, 21.775], [1.527, 9.015, 19.599], [6.718, 7.264, 17.703], [5.568, 2.031, 23.252], [5.523, 3.78, 21.294], [1.688, 5.538, 21.761], [2.804, 7.288, 21.478], [9.054, 3.574, 18.18], [8.053, 7.283, 21.488], [9.528, 7.284, 22.872], [5.333, 3.731, 19.252], [6.674, 5.508, 19.622], [5.524, 7.276, 21.293], [8.383, 2.031, 23.305], [9.53, 0.284, 22.87], [5.569, 5.529, 23.252], [2.786, 8.972, 17.917], [0.273, 3.786, 21.28], [5.184, 0.267, 19.086], [9.22, 7.219, 17.55], [1.445, 7.298, 17.494], [0.326, 2.037, 23.237], [9.984, 0.586, 15.93], [4.205, 2.126, 18.971], [4.272, 3.785, 22.874], [5.568, 9.033, 23.243], [2.74, 5.674, 17.549], [1.53, 5.63, 19.61], [2.807, 0.285, 21.476], [9.303, 0.808, 18.052], [4.272, 7.284, 22.874], [6.632, 8.998, 19.642], [6.659, 0.228, 17.705], [0.279, 0.17, 19.178], [2.803, 3.79, 21.478], [0.324, 5.535, 23.238], [7.973, 8.906, 18.018], [0.278, 0.291, 21.28], [4.273, 0.284, 22.872], [8.47, 9.408, 16.176], [1.122, 2.04, 19.515], [8.055, 0.283, 21.485], [8.023, 5.509, 17.872], [3.126, 2.036, 23.288], [3.126, 5.538, 23.293], [2.585, 1.991, 17.059], [8.172, 1.84, 15.989], [5.513, 2.314, 14.689], [1.672, 5.034, 11.873], [5.704, -0.034, 13.36], [0.007, 4.242, 10.358], [1.728, 4.03, 14.218], [9.494, 9.015, 19.342], [5.742, 4.547, 15.358], [9.79, 2.698, 12.179], [8.04, 5.292, 15.882], [6.777, 0.138, 15.379], [0.579, 2.117, 15.378], [7.136, 9.37, 11.872], [8.565, 3.293, 14.192], [9.403, 7.337, 15.187]]}, "run_times": ["melt and quench of 2 cells with the learned potential PET-MAD, 64 runs (160 atoms): 1,929 to 5,325 s each on 4 vCPUs (AMD EPYC, Intel Xeon).", "r²SCAN relaxation, 127 runs (160 atoms): 106 to 887 s each on 16 vCPUs (AMD EPYC, Intel Xeon).", "HSE06 single point, 4 runs (160 atoms): 398 to 723 s each on 16 vCPUs (AMD EPYC, Intel Xeon)."]}